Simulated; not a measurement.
{"material": "amorphous Al₀.₈Ti₀.₂O₁.₆ on 4H-SiC", "family": "amorphous insulators on GaN and silicon carbide", "design": {"channel": "4H-SiC", "host": "Al", "guest": "Ti", "share": 0.2, "nitrogen": 0}, "what": "one periodic stack of amorphous Al₀.₈Ti₀.₂O₁.₆ and 4H-SiC(0001), with two interfaces", "formula": "Al32Ti8C120H24O76Si120", "method": "Quenched from the melt with the learned potential PET-MAD, and partly relaxed in r²SCAN with the channel's inner planes held. The barriers use this stack's line-up, HSE06 edges for the channel, and dielectric-dependent PBE0 edges for the vibrating glass. The channel is two mirrored halves, whose backs are capped with hydrogen and face each other across a gap.", "check_against_measurements": {"summary": "Barriers for holes were compared with 18 photoemission values from three groups, mostly of simple oxides on GaN. A change of insulator within one group's values was 0.63 eV off, against 1.03 eV for predicting no change, but among the metal oxides alone it was hardly better than predicting no change. Barriers for electrons failed the same check (1.6 eV off, no better than no change), and oxynitrides, the interface's own dipole and the other properties are unchecked.", "properties": {"barrier for holes": {"bar": "missed, with an error in a change of 0.63 eV, where 0.5 was allowed and predicting no change gives 1.03", "least_change_taken_as_resolved": "0.65 eV"}}, "failed": {"barrier for electrons": "an error in a change of 1.63 eV, against a bar of 0.50 and 1.60 for predicting no change"}}, "known_limit": "Against 12 measured cases on GaN and SiC, ten of this method's conduction edges were within about 0.8 eV, as often high as low. MgO's was about 3 eV too low, and that of an oxide of Al and Ti 1.5 eV too high. So a change in the barrier for electrons between insulators was no better than predicting none.", "caveats": ["By our own rule, a cell is partly crystallised if its cations' strongest Bragg peak is over half a perfect crystal's. Glassy ones have 0.15 to 0.4 of it, and some lie between.", "The hybrid's gaps of these glasses can miss those of real films by about 2 eV either way. Silica's is 9.9 eV against a measured 8.9 (Afanas'ev and Stesmans, 2000), and MgO's barriers on GaN are 2.3 eV for holes and 0.1 for electrons, against a measured 1.2 and 2.8 (Supardan and colleagues, 2019)."], "why_null": "On GaN, this method put the conduction edge about 3 eV too low for MgO, and 1.5 eV too high for an oxide of Al and Ti, so it gives no barrier for electrons for insulators like those.", "against_photoemission": "This very pair wasn't compared. In the check's Al₂O₃ on 4H-SiC, the insulator's conduction edge over the channel's valence edge is 0.82 eV below one group's measured value, and the barrier for holes is 0.71 eV above one group's measured value. This design may miss by another amount.", "quench_ps": 14.1, "partly_crystallised": false, "strongest_bragg_peak_of_the_cations": 0.334, "barriers_ev": {"electrons": null, "holes": 3.17}, "r2scan_gap_at_one_k_point_ev": 1.329, "largest_force_left_ev_angstrom": 0.161, "structure_from_learned_potential": {"lattice_angstrom": [[9.228, 5.328, 0.0], [-9.228, 5.328, 0.0], [0.0, 0.0, 44.23]], "sites_fractional": [["Si", 0.001, 0.5036, 0.619], ["Si", 0.1745, 0.8355, 0.6175], ["Si", 0.0076, 0.0044, 0.6205], ["Si", 0.1706, 0.3346, 0.621], ["Si", 0.3338, 0.6666, 0.619], ["Si", 0.3397, 0.1722, 0.6196], ["Si", 0.5025, 0.5034, 0.6186], ["Si", 0.6683, 0.8347, 0.6194], ["Si", 0.5027, 0.0051, 0.6194], ["Si", 0.6666, 0.3385, 0.6208], ["Si", 0.8428, 0.6779, 0.6222], ["Si", 0.8337, 0.1696, 0.621], ["C", 0.1686, 0.6663, 0.604], ["C", 0.3374, 0.0058, 0.6051], ["C", 0.1711, 0.1704, 0.606], ["C", 0.3344, 0.5009, 0.6053], ["C", 0.5004, 0.8352, 0.6057], ["C", 0.5021, 0.3368, 0.6048], ["C", 0.6715, 0.669, 0.6059], ["C", 0.8382, 0.0035, 0.6066], ["C", 0.6699, 0.1724, 0.6055], ["C", 0.8348, 0.5053, 0.6068], ["C", 0.0067, 0.8388, 0.6055], ["C", 0.0031, 0.3354, 0.6071], ["Si", 0.1669, 0.6663, 0.5621], ["Si", 0.3341, 0.0015, 0.5625], ["Si", 0.1673, 0.1673, 0.5629], ["Si", 0.3331, 0.4999, 0.5626], ["Si", 0.4999, 0.8336, 0.5629], ["Si", 0.5004, 0.3336, 0.5625], ["Si", 0.6679, 0.6669, 0.5631], ["Si", 0.8344, 0.0007, 0.5633], ["Si", 0.6673, 0.1679, 0.563], ["Si", 0.8332, 0.501, 0.5634], ["Si", 0.0006, 0.8342, 0.5628], ["Si", 0.0005, 0.3334, 0.5634], ["C", 0.1667, 0.5, 0.5485], ["C", 0.3333, 0.8333, 0.5485], ["C", 0.1667, 1.0, 0.5485], ["C", 0.3333, 0.3333, 0.5485], ["C", 0.5, 0.6667, 0.5485], ["C", 0.5, 0.1667, 0.5485], ["C", 0.6667, 0.5, 0.5485], ["C", 0.8333, 0.8333, 0.5485], ["C", 0.6667, 1.0, 0.5485], ["C", 0.8333, 0.3333, 0.5485], ["C", 0.0, 0.6667, 0.5485], ["C", 0.0, 0.1667, 0.5485], ["Si", 0.1667, 0.5, 0.5057], ["Si", 0.3333, 0.8333, 0.5057], ["Si", 0.1667, 1.0, 0.5057], ["Si", 0.3333, 0.3333, 0.5057], ["Si", 0.5, 0.6667, 0.5057], ["Si", 0.5, 0.1667, 0.5057], ["Si", 0.6667, 0.5, 0.5057], ["Si", 0.8333, 0.8333, 0.5057], ["Si", 0.6667, 1.0, 0.5057], ["Si", 0.8333, 0.3333, 0.5057], ["Si", 0.0, 0.6667, 0.5057], ["Si", 0.0, 0.1667, 0.5057], ["C", 0.1667, 0.6667, 0.4915], ["C", 0.3333, 0.0, 0.4915], ["C", 0.1667, 0.1667, 0.4915], ["C", 0.3333, 0.5, 0.4915], ["C", 0.5, 0.8333, 0.4915], ["C", 0.5, 0.3333, 0.4915], ["C", 0.6667, 0.6667, 0.4915], ["C", 0.8333, 0.0, 0.4915], ["C", 0.6667, 0.1667, 0.4915], ["C", 0.8333, 0.5, 0.4915], ["C", 0.0, 0.8333, 0.4915], ["C", 0.0, 0.3333, 0.4915], ["Si", 0.1667, 0.6667, 0.4488], ["Si", 0.3333, 0.0, 0.4488], ["Si", 0.1667, 0.1667, 0.4488], ["Si", 0.3333, 0.5, 0.4488], ["Si", 0.5, 0.8333, 0.4488], ["Si", 0.5, 0.3333, 0.4488], ["Si", 0.6667, 0.6667, 0.4488], ["Si", 0.8333, 0.0, 0.4488], ["Si", 0.6667, 0.1667, 0.4488], ["Si", 0.8333, 0.5, 0.4488], ["Si", 0.0, 0.8333, 0.4488], ["Si", 0.0, 0.3333, 0.4488], ["C", 1.0, 0.5, 0.4347], ["C", 0.1667, 0.8333, 0.4347], ["C", 0.0, 0.0, 0.4347], ["C", 0.1667, 0.3333, 0.4347], ["C", 0.3333, 0.6667, 0.4347], ["C", 0.3333, 0.1667, 0.4347], ["C", 0.5, 0.5, 0.4347], ["C", 0.6667, 0.8333, 0.4347], ["C", 0.5, 1.0, 0.4347], ["C", 0.6667, 0.3333, 0.4347], ["C", 0.8333, 0.6667, 0.4347], ["C", 0.8333, 0.1667, 0.4347], ["Si", 1.0, 0.5, 0.3919], ["Si", 0.1667, 0.8333, 0.3919], ["Si", 0.0, 0.0, 0.3919], ["Si", 0.1667, 0.3333, 0.3919], ["Si", 0.3333, 0.6667, 0.3919], ["Si", 0.3333, 0.1667, 0.3919], ["Si", 0.5, 0.5, 0.3919], ["Si", 0.6667, 0.8333, 0.3919], ["Si", 0.5, 1.0, 0.3919], ["Si", 0.6667, 0.3333, 0.3919], ["Si", 0.8333, 0.6667, 0.3919], ["Si", 0.8333, 0.1667, 0.3919], ["C", 0.1667, 0.6667, 0.3776], ["C", 0.3333, 0.0, 0.3776], ["C", 0.1667, 0.1667, 0.3776], ["C", 0.3333, 0.5, 0.3776], ["C", 0.5, 0.8333, 0.3776], ["C", 0.5, 0.3333, 0.3776], ["C", 0.6667, 0.6667, 0.3776], ["C", 0.8333, 0.0, 0.3776], ["C", 0.6667, 0.1667, 0.3776], ["C", 0.8333, 0.5, 0.3776], ["C", 0.0, 0.8333, 0.3776], ["C", 0.0, 0.3333, 0.3776], ["H", 0.1667, 0.6667, 0.3534], ["H", 0.3333, 0.0, 0.3534], ["H", 0.1667, 0.1667, 0.3534], ["H", 0.3333, 0.5, 0.3534], ["H", 0.5, 0.8333, 0.3534], ["H", 0.5, 0.3333, 0.3534], ["H", 0.6667, 0.6667, 0.3534], ["H", 0.8333, 0.0, 0.3534], ["H", 0.6667, 0.1667, 0.3534], ["H", 0.8333, 0.5, 0.3534], ["H", 0.0, 0.8333, 0.3534], ["H", 0.0, 0.3333, 0.3534], ["Si", 0.9979, 0.5018, 0.9984], ["Si", 0.1663, 0.8334, 0.002], ["Si", 0.9976, 0.9984, 0.0015], ["Si", 0.1683, 0.3302, 0.9983], ["Si", 0.3274, 0.6651, 0.9985], ["Si", 0.3287, 0.1635, 0.0006], ["Si", 0.4982, 0.5016, 1.0], ["Si", 0.6662, 0.8385, 0.9973], ["Si", 0.4994, 0.0085, 0.9998], ["Si", 0.6681, 0.3365, 0.001], ["Si", 0.8328, 0.6681, 0.0016], ["Si", 0.8328, 0.1676, 0.9988], ["C", 0.1638, 0.6655, 0.0144], ["C", 0.3319, 0.0004, 0.0154], ["C", 0.1644, 0.1655, 0.0148], ["C", 0.3308, 0.4998, 0.0137], ["C", 0.4973, 0.8357, 0.012], ["C", 0.4978, 0.3328, 0.0136], ["C", 0.6652, 0.67, 0.0133], ["C", 0.8321, 0.0013, 0.014], ["C", 0.6682, 0.1697, 0.0144], ["C", 0.8328, 0.5015, 0.015], ["C", 0.9989, 0.8335, 0.0154], ["C", 0.0016, 0.3349, 0.0121], ["Si", 0.1661, 0.6658, 0.0568], ["Si", 0.3333, 0.0001, 0.0574], ["Si", 0.1663, 0.1668, 0.0571], ["Si", 0.3325, 0.4999, 0.0564], ["Si", 0.4995, 0.8336, 0.0558], ["Si", 0.4996, 0.3332, 0.0567], ["Si", 0.6662, 0.6677, 0.0564], ["Si", 0.8328, 0.0003, 0.0566], ["Si", 0.6671, 0.167, 0.0569], ["Si", 0.8336, 0.5001, 0.0572], ["Si", 0.9998, 0.8334, 0.0576], ["Si", 0.0005, 0.3336, 0.0558], ["C", 0.1667, 0.5, 0.071], ["C", 0.3333, 0.8333, 0.071], ["C", 0.1667, 1.0, 0.071], ["C", 0.3333, 0.3333, 0.071], ["C", 0.5, 0.6667, 0.071], ["C", 0.5, 0.1667, 0.071], ["C", 0.6667, 0.5, 0.071], ["C", 0.8333, 0.8333, 0.071], ["C", 0.6667, 1.0, 0.071], ["C", 0.8333, 0.3333, 0.071], ["C", 0.0, 0.6667, 0.071], ["C", 0.0, 0.1667, 0.071], ["Si", 0.1667, 0.5, 0.1139], ["Si", 0.3333, 0.8333, 0.1139], ["Si", 0.1667, 1.0, 0.1139], ["Si", 0.3333, 0.3333, 0.1139], ["Si", 0.5, 0.6667, 0.1139], ["Si", 0.5, 0.1667, 0.1139], ["Si", 0.6667, 0.5, 0.1139], ["Si", 0.8333, 0.8333, 0.1139], ["Si", 0.6667, 1.0, 0.1139], ["Si", 0.8333, 0.3333, 0.1139], ["Si", 0.0, 0.6667, 0.1139], ["Si", 0.0, 0.1667, 0.1139], ["C", 0.1667, 0.6667, 0.1281], ["C", 0.3333, 0.0, 0.1281], ["C", 0.1667, 0.1667, 0.1281], ["C", 0.3333, 0.5, 0.1281], ["C", 0.5, 0.8333, 0.1281], ["C", 0.5, 0.3333, 0.1281], ["C", 0.6667, 0.6667, 0.1281], ["C", 0.8333, 0.0, 0.1281], ["C", 0.6667, 0.1667, 0.1281], ["C", 0.8333, 0.5, 0.1281], ["C", 0.0, 0.8333, 0.1281], ["C", 0.0, 0.3333, 0.1281], ["Si", 0.1667, 0.6667, 0.1708], ["Si", 0.3333, 0.0, 0.1708], ["Si", 0.1667, 0.1667, 0.1708], ["Si", 0.3333, 0.5, 0.1708], ["Si", 0.5, 0.8333, 0.1708], ["Si", 0.5, 0.3333, 0.1708], ["Si", 0.6667, 0.6667, 0.1708], ["Si", 0.8333, 0.0, 0.1708], ["Si", 0.6667, 0.1667, 0.1708], ["Si", 0.8333, 0.5, 0.1708], ["Si", 0.0, 0.8333, 0.1708], ["Si", 0.0, 0.3333, 0.1708], ["C", 1.0, 0.5, 0.1849], ["C", 0.1667, 0.8333, 0.1849], ["C", 0.0, 0.0, 0.1849], ["C", 0.1667, 0.3333, 0.1849], ["C", 0.3333, 0.6667, 0.1849], ["C", 0.3333, 0.1667, 0.1849], ["C", 0.5, 0.5, 0.1849], ["C", 0.6667, 0.8333, 0.1849], ["C", 0.5, 1.0, 0.1849], ["C", 0.6667, 0.3333, 0.1849], ["C", 0.8333, 0.6667, 0.1849], ["C", 0.8333, 0.1667, 0.1849], ["Si", 1.0, 0.5, 0.2277], ["Si", 0.1667, 0.8333, 0.2277], ["Si", 0.0, 0.0, 0.2277], ["Si", 0.1667, 0.3333, 0.2277], ["Si", 0.3333, 0.6667, 0.2277], ["Si", 0.3333, 0.1667, 0.2277], ["Si", 0.5, 0.5, 0.2277], ["Si", 0.6667, 0.8333, 0.2277], ["Si", 0.5, 1.0, 0.2277], ["Si", 0.6667, 0.3333, 0.2277], ["Si", 0.8333, 0.6667, 0.2277], ["Si", 0.8333, 0.1667, 0.2277], ["C", 0.1667, 0.6667, 0.242], ["C", 0.3333, 0.0, 0.242], ["C", 0.1667, 0.1667, 0.242], ["C", 0.3333, 0.5, 0.242], ["C", 0.5, 0.8333, 0.242], ["C", 0.5, 0.3333, 0.242], ["C", 0.6667, 0.6667, 0.242], ["C", 0.8333, 0.0, 0.242], ["C", 0.6667, 0.1667, 0.242], ["C", 0.8333, 0.5, 0.242], ["C", 0.0, 0.8333, 0.242], ["C", 0.0, 0.3333, 0.242], ["H", 0.1667, 0.6667, 0.2662], ["H", 0.3333, 0.0, 0.2662], ["H", 0.1667, 0.1667, 0.2662], ["H", 0.3333, 0.5, 0.2662], ["H", 0.5, 0.8333, 0.2662], ["H", 0.5, 0.3333, 0.2662], ["H", 0.6667, 0.6667, 0.2662], ["H", 0.8333, 0.0, 0.2662], ["H", 0.6667, 0.1667, 0.2662], ["H", 0.8333, 0.5, 0.2662], ["H", 0.0, 0.8333, 0.2662], ["H", 0.0, 0.3333, 0.2662], ["Al", 0.848, 0.0402, 0.8714], ["O", 0.5262, 0.3208, 0.8552], ["O", 0.6509, 0.0656, 0.9152], ["O", 0.4855, 0.4922, 0.6558], ["Al", 0.1999, 0.3589, 0.7727], ["Al", 0.5659, 0.0135, 0.7338], ["O", 0.9807, 0.2257, 0.8612], ["O", 0.4938, 0.0463, 0.9638], ["Ti", 0.3697, 0.3124, 0.876], ["O", 0.1854, 0.529, 0.7048], ["O", 0.3421, 0.7388, 0.8021], ["O", 0.3471, 0.3492, 0.7024], ["O", 0.829, 0.7316, 0.8092], ["O", 0.007, 0.5199, 0.6564], ["Al", 0.0097, 0.8295, 0.9433], ["O", 0.1819, 0.307, 0.9615], ["O", 0.8216, 0.8402, 0.7077], ["O", 0.6534, 0.3129, 0.7718], ["O", 0.0366, 0.0156, 0.6583], ["Al", 0.7598, 0.0101, 0.9365], ["O", 0.6164, 0.8037, 0.8085], ["O", 0.1667, 0.8413, 0.9648], ["O", 0.9727, 0.7975, 0.7513], ["O", 0.8604, 0.5717, 0.8599], ["Ti", 0.7036, 0.3894, 0.871], ["O", 0.6076, 0.433, 0.7159], ["O", 0.6281, 0.9523, 0.7035], ["Al", 0.1919, 0.9039, 0.7297], ["O", 0.3493, 0.1911, 0.6579], ["Al", 0.0222, 0.6697, 0.8832], ["Al", 0.0711, 0.4473, 0.7355], ["O", 0.7469, 0.3763, 0.9116], ["O", 0.1532, 0.4985, 0.7724], ["O", 0.1491, 0.9765, 0.9215], ["O", 0.2557, 0.9533, 0.8032], ["O", 0.492, 0.5019, 0.9633], ["Al", 0.6452, 0.8008, 0.6931], ["O", 0.927, 0.997, 0.8392], ["O", 0.6657, 0.9654, 0.8588], ["O", 0.3054, 0.6489, 0.9623], ["O", 0.8217, 0.1708, 0.6577], ["O", 0.9844, 0.5079, 0.9618], ["Ti", 0.2553, 0.9759, 0.8417], ["Al", 0.1981, 0.1706, 0.6807], ["Al", 0.3587, 0.896, 0.7781], ["O", 0.3942, 0.7066, 0.8574], ["O", 0.9496, 0.6792, 0.9173], ["Al", 0.2429, 0.5391, 0.8692], ["O", 0.8685, 0.7124, 0.6583], ["O", 0.1029, 0.4932, 0.8371], ["O", 0.3917, 0.0044, 0.742], ["O", 0.86, 0.9662, 0.7737], ["O", 0.089, 0.7975, 0.8524], ["O", 0.7289, 0.1218, 0.756], ["Al", 0.2604, 0.6699, 0.9253], ["O", 0.8727, 0.0074, 0.9085], ["Al", 0.8428, 0.5154, 0.942], ["Al", 0.3168, 0.9966, 0.9398], ["Al", 0.936, 0.6842, 0.8273], ["O", 0.6401, 0.6799, 0.7541], ["Ti", 0.5002, 0.7038, 0.7758], ["O", 0.2248, 0.1259, 0.8527], ["O", 0.6457, 0.3432, 0.6575], ["O", 0.1932, 0.7679, 0.756], ["O", 0.1338, 0.6006, 0.8928], ["O", 0.6646, 0.8299, 0.6553], ["O", 0.85, 0.6731, 0.9645], ["O", 0.6762, 0.8584, 0.9609], ["O", 0.1944, 0.8234, 0.6537], ["Al", 0.6782, 0.1775, 0.7907], ["Al", 0.8126, 0.881, 0.8109], ["O", 0.6837, 0.3501, 0.9636], ["Al", 0.3288, 0.5022, 0.6805], ["Al", 0.901, 0.1488, 0.77], ["Al", 0.9777, 0.8545, 0.6849], ["O", 0.0026, 0.9881, 0.9638], ["O", 0.4908, 0.6306, 0.7039], ["Al", 0.005, 0.6598, 0.7598], ["O", 0.8195, 0.1594, 0.9621], ["O", 0.5275, 0.016, 0.802], ["Al", 0.1538, 0.1321, 0.9408], ["O", 0.7648, 0.2943, 0.8486], ["O", 0.3843, 0.4777, 0.7633], ["Ti", 0.71, 0.3509, 0.7338], ["O", 0.3084, 0.1437, 0.9636], ["O", 0.6396, 0.1912, 0.7096], ["O", 0.0454, 0.2699, 0.745], ["O", 0.119, 0.2334, 0.8008], ["Al", 0.4823, 0.9927, 0.896], ["O", 0.8637, 0.2354, 0.8016], ["O", 0.2469, 0.2575, 0.9112], ["Al", 0.6608, 0.0954, 0.6775], ["Al", 0.6246, 0.2023, 0.9357], ["Ti", 0.5048, 0.8659, 0.8362], ["Al", 0.934, 0.3243, 0.8369], ["Al", 0.4965, 0.5064, 0.7302], ["O", 0.341, 0.8568, 0.9181], ["Al", 0.5065, 0.3575, 0.677], ["O", 0.1852, 0.3283, 0.6591], ["O", 0.5067, 0.0164, 0.6557], ["O", 0.493, 0.8391, 0.7547], ["Ti", 0.3682, 0.441, 0.931], ["O", 0.3184, 0.5544, 0.9087], ["O", 0.0788, 0.7545, 0.7031], ["Al", 0.1047, 0.1873, 0.8393], ["O", 0.3148, 0.6422, 0.6566], ["O", 0.4579, 0.1341, 0.9131], ["O", 0.2692, 0.3867, 0.8561], ["O", 0.9228, 0.4836, 0.7391], ["Al", 0.16, 0.5994, 0.804], ["O", 0.4128, 0.9706, 0.8585], ["O", 0.0025, 0.6157, 0.799], ["Al", 0.8261, 0.8214, 0.7475], ["O", 0.4972, 0.4529, 0.9021], ["O", 0.1444, 0.0186, 0.7074], ["Ti", 0.1487, 0.6615, 0.6774]]}, "structure_after_r2scan": {"lattice_angstrom": [[9.228, 5.328, 0.0], [-9.228, 5.328, 0.0], [0.0, 0.0, 44.23]], "sites_fractional": [["Si", 0.9994, 0.5007, 0.6186], ["Si", 0.1734, 0.8323, 0.6178], ["Si", 0.0057, 0.0012, 0.6203], ["Si", 0.1684, 0.3314, 0.6202], ["Si", 0.3324, 0.664, 0.6187], ["Si", 0.3375, 0.1689, 0.6192], ["Si", 0.5008, 0.5003, 0.6182], ["Si", 0.6672, 0.8316, 0.6194], ["Si", 0.5028, 0.0034, 0.6199], ["Si", 0.665, 0.3353, 0.6206], ["Si", 0.8414, 0.6748, 0.6219], ["Si", 0.8325, 0.1669, 0.6208], ["C", 0.1673, 0.6639, 0.6039], ["C", 0.3366, 0.0027, 0.6054], ["C", 0.1691, 0.1672, 0.6057], ["C", 0.3333, 0.4988, 0.6051], ["C", 0.4996, 0.8333, 0.606], ["C", 0.5007, 0.334, 0.6046], ["C", 0.6702, 0.6664, 0.6058], ["C", 0.8367, 0.0008, 0.6066], ["C", 0.669, 0.1701, 0.6055], ["C", 0.8333, 0.5025, 0.6068], ["C", 0.006, 0.8364, 0.6056], ["C", 0.0016, 0.333, 0.6068], ["Si", 0.1667, 0.6659, 0.562], ["Si", 0.3341, 0.0009, 0.5626], ["Si", 0.167, 0.1666, 0.5628], ["Si", 0.3329, 0.4996, 0.5625], ["Si", 0.4997, 0.8333, 0.563], ["Si", 0.5001, 0.3331, 0.5624], ["Si", 0.6677, 0.6663, 0.563], ["Si", 0.8341, 0.0002, 0.5633], ["Si", 0.6671, 0.1675, 0.563], ["Si", 0.8328, 0.5005, 0.5633], ["Si", 0.0007, 0.8338, 0.5629], ["Si", 0.0002, 0.333, 0.5632], ["C", 0.1667, 0.5, 0.5485], ["C", 0.3333, 0.8333, 0.5485], ["C", 0.1667, 1.0, 0.5485], ["C", 0.3333, 0.3333, 0.5485], ["C", 0.5, 0.6667, 0.5485], ["C", 0.5, 0.1667, 0.5485], ["C", 0.6667, 0.5, 0.5485], ["C", 0.8333, 0.8333, 0.5485], ["C", 0.6667, 1.0, 0.5485], ["C", 0.8333, 0.3333, 0.5485], ["C", 0.0, 0.6667, 0.5485], ["C", 0.0, 0.1667, 0.5485], ["Si", 0.1667, 0.5, 0.5057], ["Si", 0.3333, 0.8333, 0.5057], ["Si", 0.1667, 1.0, 0.5057], ["Si", 0.3333, 0.3333, 0.5057], ["Si", 0.5, 0.6667, 0.5057], ["Si", 0.5, 0.1667, 0.5057], ["Si", 0.6667, 0.5, 0.5057], ["Si", 0.8333, 0.8333, 0.5057], ["Si", 0.6667, 1.0, 0.5057], ["Si", 0.8333, 0.3333, 0.5057], ["Si", 0.0, 0.6667, 0.5057], ["Si", 0.0, 0.1667, 0.5057], ["C", 0.1667, 0.6667, 0.4915], ["C", 0.3333, 0.0, 0.4915], ["C", 0.1667, 0.1667, 0.4915], ["C", 0.3333, 0.5, 0.4915], ["C", 0.5, 0.8333, 0.4915], ["C", 0.5, 0.3333, 0.4915], ["C", 0.6667, 0.6667, 0.4915], ["C", 0.8333, 0.0, 0.4915], ["C", 0.6667, 0.1667, 0.4915], ["C", 0.8333, 0.5, 0.4915], ["C", 0.0, 0.8333, 0.4915], ["C", 0.0, 0.3333, 0.4915], ["Si", 0.1667, 0.6667, 0.4488], ["Si", 0.3333, 0.0, 0.4488], ["Si", 0.1667, 0.1667, 0.4488], ["Si", 0.3333, 0.5, 0.4488], ["Si", 0.5, 0.8333, 0.4488], ["Si", 0.5, 0.3333, 0.4488], ["Si", 0.6667, 0.6667, 0.4488], ["Si", 0.8333, 0.0, 0.4488], ["Si", 0.6667, 0.1667, 0.4488], ["Si", 0.8333, 0.5, 0.4488], ["Si", 0.0, 0.8333, 0.4488], ["Si", 0.0, 0.3333, 0.4488], ["C", 1.0, 0.5, 0.4347], ["C", 0.1667, 0.8333, 0.4347], ["C", 0.0, 0.0, 0.4347], ["C", 0.1667, 0.3333, 0.4347], ["C", 0.3333, 0.6667, 0.4347], ["C", 0.3333, 0.1667, 0.4347], ["C", 0.5, 0.5, 0.4347], ["C", 0.6667, 0.8333, 0.4347], ["C", 0.5, 1.0, 0.4347], ["C", 0.6667, 0.3333, 0.4347], ["C", 0.8333, 0.6667, 0.4347], ["C", 0.8333, 0.1667, 0.4347], ["Si", 1.0, 0.5, 0.3919], ["Si", 0.1667, 0.8333, 0.3919], ["Si", 0.0, 0.0, 0.3919], ["Si", 0.1667, 0.3333, 0.3919], ["Si", 0.3333, 0.6667, 0.3919], ["Si", 0.3333, 0.1667, 0.3919], ["Si", 0.5, 0.5, 0.3919], ["Si", 0.6667, 0.8333, 0.3919], ["Si", 0.5, 1.0, 0.3919], ["Si", 0.6667, 0.3333, 0.3919], ["Si", 0.8333, 0.6667, 0.3919], ["Si", 0.8333, 0.1667, 0.3919], ["C", 0.1667, 0.6667, 0.3776], ["C", 0.3333, 0.0, 0.3776], ["C", 0.1667, 0.1667, 0.3776], ["C", 0.3333, 0.5, 0.3776], ["C", 0.5, 0.8333, 0.3776], ["C", 0.5, 0.3333, 0.3776], ["C", 0.6667, 0.6667, 0.3776], ["C", 0.8333, 0.0, 0.3776], ["C", 0.6667, 0.1667, 0.3776], ["C", 0.8333, 0.5, 0.3776], ["C", 0.0, 0.8333, 0.3776], ["C", 0.0, 0.3333, 0.3776], ["H", 0.1667, 0.6667, 0.3534], ["H", 0.3333, 0.0, 0.3534], ["H", 0.1667, 0.1667, 0.3534], ["H", 0.3333, 0.5, 0.3534], ["H", 0.5, 0.8333, 0.3534], ["H", 0.5, 0.3333, 0.3534], ["H", 0.6667, 0.6667, 0.3534], ["H", 0.8333, 0.0, 0.3534], ["H", 0.6667, 0.1667, 0.3534], ["H", 0.8333, 0.5, 0.3534], ["H", 0.0, 0.8333, 0.3534], ["H", 0.0, 0.3333, 0.3534], ["Si", 0.9975, 0.4999, 0.9984], ["Si", 0.1653, 0.8313, 0.0021], ["Si", 0.997, 0.9968, 0.0012], ["Si", 0.168, 0.3287, 0.9982], ["Si", 0.3271, 0.6635, 0.9989], ["Si", 0.3287, 0.1619, 0.0009], ["Si", 0.4976, 0.4996, 0.0002], ["Si", 0.6647, 0.835, 0.9977], ["Si", 0.4978, 0.0046, 0.0003], ["Si", 0.6666, 0.3345, 0.0013], ["Si", 0.832, 0.6661, 0.0015], ["Si", 0.8287, 0.1648, 0.9984], ["C", 0.1631, 0.6639, 0.0143], ["C", 0.3309, 0.9984, 0.0154], ["C", 0.1638, 0.1639, 0.0147], ["C", 0.3304, 0.4983, 0.0136], ["C", 0.4968, 0.8334, 0.0123], ["C", 0.4971, 0.3313, 0.0137], ["C", 0.6648, 0.6678, 0.0133], ["C", 0.8314, 1.0, 0.0135], ["C", 0.6664, 0.1676, 0.0145], ["C", 0.8322, 0.4998, 0.0149], ["C", 0.9981, 0.832, 0.0152], ["C", 0.9997, 0.3319, 0.0114], ["Si", 0.1659, 0.6657, 0.0568], ["Si", 0.333, 0.9996, 0.0575], ["Si", 0.166, 0.1663, 0.0571], ["Si", 0.3323, 0.4994, 0.0564], ["Si", 0.4993, 0.8332, 0.056], ["Si", 0.4993, 0.3328, 0.0568], ["Si", 0.6662, 0.6672, 0.0565], ["Si", 0.8328, 0.0002, 0.0565], ["Si", 0.6669, 0.1667, 0.0569], ["Si", 0.8334, 0.4999, 0.0571], ["Si", 0.9996, 0.8331, 0.0575], ["Si", 0.0002, 0.333, 0.0557], ["C", 0.1667, 0.5, 0.071], ["C", 0.3333, 0.8333, 0.071], ["C", 0.1667, 1.0, 0.071], ["C", 0.3333, 0.3333, 0.071], ["C", 0.5, 0.6667, 0.071], ["C", 0.5, 0.1667, 0.071], ["C", 0.6667, 0.5, 0.071], ["C", 0.8333, 0.8333, 0.071], ["C", 0.6667, 1.0, 0.071], ["C", 0.8333, 0.3333, 0.071], ["C", 0.0, 0.6667, 0.071], ["C", 0.0, 0.1667, 0.071], ["Si", 0.1667, 0.5, 0.1139], ["Si", 0.3333, 0.8333, 0.1139], ["Si", 0.1667, 1.0, 0.1139], ["Si", 0.3333, 0.3333, 0.1139], ["Si", 0.5, 0.6667, 0.1139], ["Si", 0.5, 0.1667, 0.1139], ["Si", 0.6667, 0.5, 0.1139], ["Si", 0.8333, 0.8333, 0.1139], ["Si", 0.6667, 1.0, 0.1139], ["Si", 0.8333, 0.3333, 0.1139], ["Si", 0.0, 0.6667, 0.1139], ["Si", 0.0, 0.1667, 0.1139], ["C", 0.1667, 0.6667, 0.1281], ["C", 0.3333, 0.0, 0.1281], ["C", 0.1667, 0.1667, 0.1281], ["C", 0.3333, 0.5, 0.1281], ["C", 0.5, 0.8333, 0.1281], ["C", 0.5, 0.3333, 0.1281], ["C", 0.6667, 0.6667, 0.1281], ["C", 0.8333, 0.0, 0.1281], ["C", 0.6667, 0.1667, 0.1281], ["C", 0.8333, 0.5, 0.1281], ["C", 0.0, 0.8333, 0.1281], ["C", 0.0, 0.3333, 0.1281], ["Si", 0.1667, 0.6667, 0.1708], ["Si", 0.3333, 0.0, 0.1708], ["Si", 0.1667, 0.1667, 0.1708], ["Si", 0.3333, 0.5, 0.1708], ["Si", 0.5, 0.8333, 0.1708], ["Si", 0.5, 0.3333, 0.1708], ["Si", 0.6667, 0.6667, 0.1708], ["Si", 0.8333, 0.0, 0.1708], ["Si", 0.6667, 0.1667, 0.1708], ["Si", 0.8333, 0.5, 0.1708], ["Si", 0.0, 0.8333, 0.1708], ["Si", 0.0, 0.3333, 0.1708], ["C", 1.0, 0.5, 0.1849], ["C", 0.1667, 0.8333, 0.1849], ["C", 0.0, 0.0, 0.1849], ["C", 0.1667, 0.3333, 0.1849], ["C", 0.3333, 0.6667, 0.1849], ["C", 0.3333, 0.1667, 0.1849], ["C", 0.5, 0.5, 0.1849], ["C", 0.6667, 0.8333, 0.1849], ["C", 0.5, 1.0, 0.1849], ["C", 0.6667, 0.3333, 0.1849], ["C", 0.8333, 0.6667, 0.1849], ["C", 0.8333, 0.1667, 0.1849], ["Si", 1.0, 0.5, 0.2277], ["Si", 0.1667, 0.8333, 0.2277], ["Si", 0.0, 0.0, 0.2277], ["Si", 0.1667, 0.3333, 0.2277], ["Si", 0.3333, 0.6667, 0.2277], ["Si", 0.3333, 0.1667, 0.2277], ["Si", 0.5, 0.5, 0.2277], ["Si", 0.6667, 0.8333, 0.2277], ["Si", 0.5, 1.0, 0.2277], ["Si", 0.6667, 0.3333, 0.2277], ["Si", 0.8333, 0.6667, 0.2277], ["Si", 0.8333, 0.1667, 0.2277], ["C", 0.1667, 0.6667, 0.242], ["C", 0.3333, 0.0, 0.242], ["C", 0.1667, 0.1667, 0.242], ["C", 0.3333, 0.5, 0.242], ["C", 0.5, 0.8333, 0.242], ["C", 0.5, 0.3333, 0.242], ["C", 0.6667, 0.6667, 0.242], ["C", 0.8333, 0.0, 0.242], ["C", 0.6667, 0.1667, 0.242], ["C", 0.8333, 0.5, 0.242], ["C", 0.0, 0.8333, 0.242], ["C", 0.0, 0.3333, 0.242], ["H", 0.1667, 0.6667, 0.2662], ["H", 0.3333, 0.0, 0.2662], ["H", 0.1667, 0.1667, 0.2662], ["H", 0.3333, 0.5, 0.2662], ["H", 0.5, 0.8333, 0.2662], ["H", 0.5, 0.3333, 0.2662], ["H", 0.6667, 0.6667, 0.2662], ["H", 0.8333, 0.0, 0.2662], ["H", 0.6667, 0.1667, 0.2662], ["H", 0.8333, 0.5, 0.2662], ["H", 0.0, 0.8333, 0.2662], ["H", 0.0, 0.3333, 0.2662], ["Al", 0.8403, 0.0148, 0.8711], ["O", 0.5291, 0.3063, 0.8563], ["O", 0.6481, 0.051, 0.914], ["O", 0.4805, 0.4847, 0.6554], ["Al", 0.1938, 0.3331, 0.7729], ["Al", 0.5722, 0.0007, 0.7347], ["O", 0.9834, 0.1955, 0.8596], ["O", 0.4923, 0.038, 0.964], ["Ti", 0.3739, 0.3107, 0.8759], ["O", 0.1858, 0.5177, 0.7046], ["O", 0.3258, 0.7311, 0.8014], ["O", 0.3358, 0.3405, 0.7016], ["O", 0.8045, 0.6905, 0.8117], ["O", 0.0049, 0.5154, 0.6563], ["Al", 0.0101, 0.8265, 0.9429], ["O", 0.184, 0.3055, 0.9612], ["O", 0.8182, 0.8299, 0.7082], ["O", 0.6689, 0.298, 0.7699], ["O", 0.0338, 0.0105, 0.6584], ["Al", 0.7547, 0.9971, 0.9364], ["O", 0.6006, 0.7835, 0.8065], ["O", 0.1664, 0.8398, 0.9648], ["O", 0.8523, 0.6525, 0.7487], ["O", 0.8619, 0.5479, 0.86], ["Ti", 0.7044, 0.3675, 0.8723], ["O", 0.5926, 0.4175, 0.7146], ["O", 0.6248, 0.944, 0.7027], ["Al", 0.2161, 0.9119, 0.7252], ["O", 0.3451, 0.1854, 0.6576], ["Al", 0.0199, 0.6555, 0.8832], ["Al", 0.0732, 0.4232, 0.7348], ["O", 0.7554, 0.3663, 0.9127], ["O", 0.156, 0.4817, 0.7726], ["O", 0.1516, 0.9749, 0.9214], ["O", 0.2589, 0.9572, 0.8044], ["O", 0.4937, 0.4989, 0.9634], ["Al", 0.6418, 0.7922, 0.6927], ["O", 0.9111, 0.9587, 0.8384], ["O", 0.6654, 0.9506, 0.8561], ["O", 0.3063, 0.648, 0.9626], ["O", 0.8227, 0.1673, 0.6575], ["O", 0.9856, 0.5054, 0.9617], ["Ti", 0.2515, 0.9637, 0.8429], ["Al", 0.1937, 0.1673, 0.68], ["Al", 0.35, 0.8913, 0.7782], ["O", 0.3903, 0.7012, 0.856], ["O", 0.9497, 0.6741, 0.9168], ["Al", 0.2492, 0.5342, 0.8701], ["O", 0.8684, 0.7067, 0.6581], ["O", 0.1001, 0.4718, 0.8378], ["O", 0.4008, 0.0006, 0.7396], ["O", 0.8615, 0.9284, 0.7738], ["O", 0.0843, 0.7803, 0.8515], ["O", 0.7295, 0.081, 0.7581], ["Al", 0.2604, 0.6648, 0.926], ["O", 0.8622, 0.9854, 0.9082], ["Al", 0.8424, 0.5102, 0.9425], ["Al", 0.3183, 0.9939, 0.9406], ["Al", 0.9288, 0.6587, 0.8271], ["O", 0.611, 0.6646, 0.7529], ["Ti", 0.475, 0.6837, 0.7752], ["O", 0.2198, 0.1142, 0.8524], ["O", 0.6427, 0.3372, 0.6573], ["O", 0.1732, 0.7899, 0.7568], ["O", 0.1348, 0.5906, 0.893], ["O", 0.6646, 0.8234, 0.6552], ["O", 0.8507, 0.6702, 0.9641], ["O", 0.6734, 0.8501, 0.9612], ["O", 0.1929, 0.8164, 0.654], ["Al", 0.6847, 0.1589, 0.7894], ["Al", 0.7915, 0.8409, 0.8105], ["O", 0.6828, 0.3454, 0.9638], ["Al", 0.3239, 0.4947, 0.6795], ["Al", 0.9065, 0.1182, 0.7716], ["Al", 0.9739, 0.8476, 0.6847], ["O", 0.0034, 0.9873, 0.9633], ["O", 0.4856, 0.6213, 0.7027], ["Al", 0.9968, 0.638, 0.7582], ["O", 0.804, 0.1515, 0.9611], ["O", 0.5233, 0.0055, 0.8006], ["Al", 0.1582, 0.1311, 0.9412], ["O", 0.767, 0.2686, 0.8514], ["O", 0.3742, 0.4494, 0.7628], ["Ti", 0.7206, 0.3636, 0.7331], ["O", 0.3102, 0.1416, 0.9637], ["O", 0.6655, 0.1967, 0.7119], ["O", 0.044, 0.2471, 0.7451], ["O", 0.1016, 0.1939, 0.7985], ["Al", 0.4786, 0.9875, 0.8965], ["O", 0.8653, 0.2137, 0.8023], ["O", 0.2484, 0.2547, 0.9109], ["Al", 0.6648, 0.0954, 0.6782], ["Al", 0.6331, 0.1908, 0.9376], ["Ti", 0.5004, 0.859, 0.8351], ["Al", 0.9339, 0.3009, 0.8381], ["Al", 0.4823, 0.4905, 0.7291], ["O", 0.3358, 0.8506, 0.9177], ["Al", 0.5024, 0.3503, 0.6762], ["O", 0.1811, 0.3233, 0.6581], ["O", 0.5098, 0.0171, 0.6564], ["O", 0.4694, 0.8191, 0.7536], ["Ti", 0.3716, 0.4374, 0.9312], ["O", 0.3264, 0.5557, 0.9093], ["O", 0.0805, 0.7527, 0.7036], ["Al", 0.0793, 0.133, 0.8362], ["O", 0.3101, 0.6369, 0.6563], ["O", 0.4639, 0.1308, 0.9141], ["O", 0.2949, 0.4012, 0.8564], ["O", 0.9347, 0.4653, 0.7374], ["Al", 0.1531, 0.5779, 0.8049], ["O", 0.4144, 0.9653, 0.8585], ["O", 0.0032, 0.6011, 0.798], ["Al", 0.8003, 0.7788, 0.7469], ["O", 0.5007, 0.4471, 0.9026], ["O", 0.1456, 0.0145, 0.7072], ["Ti", 0.146, 0.6531, 0.6774]]}, "definitions": "The barrier for holes is the channel's valence edge less the insulator's, and that for electrons is the insulator's conduction edge less the channel's. By our own rule, the glass's valence edge passes over one filled level for every 20 anions, which in oxides usually puts it 0.2 to 0.7 eV under the highest, and with nitrogen can put it further. Its conduction edge passes over up to as many empty levels that are spread over fewer than ten atoms.", "run_times": ["r²SCAN and HSE06 on the channel's crystal (8 atoms): 8 s on 16 vCPUs (Intel Xeon).", "melt, quench and vibrations of the glass with PET-MAD, 6 runs (117 atoms): 1,139 to 1,204 s each on 4 vCPUs (Intel Xeon).", "r²SCAN relaxation of the glass in the DFT code, 6 runs (117 atoms): 172 to 680 s each on 16 vCPUs (AMD EPYC, Intel Xeon).", "levels of the glass in the DFT code, once with HSE06 and twice with dielectric-dependent PBE0, 6 runs (117 atoms): 210 to 465 s each on 16 vCPUs (AMD EPYC).", "melt and quench of the insulator on the channel with PET-MAD, 10 runs (284 atoms): 703 to 1,539 s each on 16 vCPUs (AMD EPYC, Intel Xeon).", "r²SCAN relaxation of the stack in the DFT code, 10 runs (380 atoms): 174 to 293 s each on 16 vCPUs (AMD EPYC, Intel Xeon)."]}